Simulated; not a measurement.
{"formula": "ErAu3", "space_group": "Pmmn", "property": "Bader charges", "method": {"name": "r²SCAN, with Bader's analysis of the density", "program": "our DFT code", "known_error": "In our tests on ten compounds of lanthanides with 4f in the core, our DFT code's charge on the lanthanide was 0.03 to 0.08 e higher than VASP's, and no other element's differed by more."}, "notes": ["A Bader charge is not an oxidation state: in a salt it's usually smaller, and in an alloy it also counts how the atoms share the space.", "Our own script averages the atoms' charges, and gives any maximum of the density on a bond between two like atoms of a non-metal or metalloid to those atoms.", "Electrons between the atoms, as in an electride, count as an atom's unless the density has a maximum there.", "The values leave out spin–orbit coupling.", "The remaining notes are on the crystal's structure and ground state.", "Er is calculated as trivalent, with its 4f electrons held in the core, so their moment and levels are left out. Its PAW file is pslibrary's, regenerated with an added f projector that was set by agreement with VASP.", "The ground state's values with spin–orbit coupling are our DFT code's without it, plus the changes that VASP finds in r²SCAN, since our DFT code can't add it with our PAW files that hold 4f electrons in the core."], "caution": "The crystal's structure or ground state is in some doubt; see the notes after the results.", "structure": {"origin_choice": 2, "cell": {"a": 4.98, "b": 6.097, "c": 5.09}, "sites": [["Er", "2a", 0.25, 0.25, 0.1557], ["Au", "2b", 0.25, 0.75, 0.1644], ["Au", "4e", 0.25, 0.506, 0.6614]], "relaxed_in": "r²SCAN", "starting_structure": "a calculated one from the Materials Project"}, "values": {"mean_charges_e": {"Er": 1.78, "Au": -0.59}, "mean_basin_volumes_Å3": {"Er": 14.0, "Au": 21.1}}, "ground_state": {"method": "r²SCAN", "program": "our DFT code", "energy_above_hull_meV_per_atom": 0, "magnetic_order_without_4f_moments": "none"}, "notes_on_the_results": {"notes": ["The remaining notes are on the crystal's structure and ground state.", "Learned potentials relaxed some other structures of this formula and put them higher, and DFT didn't calculate them, so one may still be lower."]}, "run_times": {"this_property": ["Our DFT code, r²SCAN single point with Bader charges (8 atoms, 588 k-points): 36 s on 4 vCPUs (AMD EPYC)."]}}